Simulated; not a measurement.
{"formula": "Na3Ag5F8", "space_group": "R-3m", "property": "effective masses", "method": {"name": "r²SCAN without spin–orbit coupling or phonons, as the bare bands' conductivity masses, averaged over each edge's carriers at 300 K", "program": "The DFT code and BoltzTraP2 26.3.1"}, "notes": ["A carrier's mass is the harmonic mean over directions.", "The distance to the next band is the least at one k-point, among the states within 0.1 eV of the edge.", "Coordinates of k are in the reciprocal axes of the conventional cell.", "The remaining notes are on the crystal's structure and ground state.", "r²SCAN puts Cu's and Ag's filled d levels too high, so such a compound's gap is typically 1 to 2 eV too narrow, and can close."], "caution": "Some of these results are doubtful; see the notes after them.", "values": {"electron_mass_mₑ": 0.52, "electron_masses_by_direction_mₑ": {"in the ab plane": 0.52, "along c": 0.51}, "electron_density_of_states_mass_mₑ": 0.51, "effective_density_of_conduction_states_at_300_K_per_cm3": 9.2e+18, "conduction_bottom_at": "Γ", "distance_to_the_next_conduction_band_eV": 4.22, "hole_mass_mₑ": 1.5, "hole_masses_by_direction_mₑ": {"in the ab plane": 1.5, "along c": 1.4}, "hole_density_of_states_mass_mₑ": 8.1, "effective_density_of_valence_states_at_300_K_per_cm3": 5.8e+20, "valence_top_at": "zone-boundary point k = (0, 0.5, 1)", "distance_to_the_next_valence_band_eV": 0.0}, "structure": {"cell": {"a": 6.643, "c": 17.372}, "sites": [["Na", "9d", 0.5, 0, 0.5], ["Ag", "3a", 0, 0, 0], ["Ag", "3b", 0, 0, 0.5], ["Ag", "9e", 0.5, 0, 0], ["F", "6c", 0, 0, 0.2419], ["F", "18h", 0.1593, 0.8407, 0.0907]], "relaxed_in": "r²SCAN", "starting_structure": "a calculated one from the Alexandria database"}, "ground_state": {"method": "r²SCAN", "program": "dft", "energy_above_hull_meV_per_atom": 20, "magnetic_order": "none"}, "notes_on_the_results": {"notes": ["The valence band comes within 0.02 eV of its top at Γ too.", "The gap of these bands, 0.52 eV, is well under HSE06's with spin–orbit coupling, 1.84, so their edges may be other states than the real ones, or have other shapes."], "on_the_method": {"known_error": "These bands' gap is far from HSE06's, which our tests don't cover, and a light band's mass can then be off by a factor of two or more."}}, "run_times": {"this_property": ["r²SCAN single point with band energies, 3 runs (16 atoms, 100 k-points): from 16 s (bands at 1 k-point) to 32 s (bands at 40 k-points) on 4 vCPUs (Intel Xeon), summing to 69 s.", "r²SCAN single point with band energies, 4 runs (16 atoms, 100 k-points): from 14 s (bands at 258 k-points) to 28 s (bands at 320 k-points) on 16 vCPUs (Intel Xeon), summing to 82 s.", "BoltzTraP2, band interpolation and Boltzmann transport (16 atoms, 3 bands, 530 irreducible k-points): 30 s on 4 vCPUs (AMD EPYC).", "Together these used 28 vCPU-minutes."]}}